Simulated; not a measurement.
{"defect": "a vacancy of O", "place": "2.7 Å into the amorphous SiO₂ from interface 2, the N face, (000-1), of Al₀.₂₅Ga₀.₇₅N under SiO₂", "stack": "SiO₂ on the polar faces of Al₀.₂₅Ga₀.₇₅N", "series": ["the O vacancy in a stack of SiO₂ on the polar faces of Al₀.₂₅Ga₀.₇₅N, by its depth at interface 2, the N face, (000-1), of Al₀.₂₅Ga₀.₇₅N under SiO₂"], "model": "The clean cell has 266 atoms and is 11.5 × 11.5 Å in the plane. It repeats 12 Å of Al₀.₂₅Ga₀.₇₅N and 13 Å of amorphous SiO₂, with no vacuum. In the plane the Al₀.₂₅Ga₀.₇₅N has r²SCAN's lattice constant of GaN (a = 3.184 Å). About a quarter of each plane's cations are Al, at random, but its band edges are an ordered alloy's. The film is one small, fully bonded network of about 2.3 g/cm³, which stands in for the glass. Interface 1 has nine Ga–O and three Al–O bonds to the film. Interface 2 has seven N–Si and four N–Ga bonds to the film, with four Ga atoms in the film beside it. Both faces' bonding was chosen by counting electrons, to fill every bond and to offset the crystal's polarisation. The cell has one threefold Al atom and three threefold O atoms. The cell began with the bonds of a model of SiO₂ on the polar faces of GaN. That is one of 48 networks that were annealed by switching bonds under a model of springs, with six H atoms on chosen sorts of site. The learned potential PET-MAD relaxed the lowest, and r²SCAN chose among eight for a low energy, a clean gap, a small field in the channel and a usual density. The cell was aged until 47 anneals and pushes with PET-MAD proposed nothing that r²SCAN put 0.01 eV lower. r²SCAN then relaxed its atoms and its period. A real interface has many local structures, and this is only one.", "method": "Plane-wave PAW DFT in our DFT code, with waves that fade out about a cutoff of 510 eV and end at 561, the one k-point (¼, ¼, ¼) and 0.01 eV of Gaussian smearing. The meta-GGA r²SCAN and the screened hybrid HSE06 each relaxed all the atoms, at a fixed lattice. The learned potential PET-MAD, which knows no charge, relaxed 48 starts near this site and proposed 20 forms. Rough neutral single points, and then the relaxed states' orbitals, suggested which charges could be stable with the Fermi level between about -0.9 and 5.3 eV on HSE06's scale below. No charge past ±4 was tried, nor past ±2 in a cell that differs from the clean one only by an O atom or an added H. r²SCAN relaxed the likeliest forms, and some that were built by rule, with the charge +2, +1 or 0. In each charge that it held, it also relaxed any new form among the lowest two that another learned potential found from those forms and 32 or more distortions. That search had two rounds, whose starts and forms are counted together, repeats included. The second had more and other distortions, and handed up to twice as many forms to r²SCAN. HSE06 relaxed the lowest of them and further starts, with the charge +2, +1 or 0. Each charge's lowest state was then solved again, in every functional, with a free spin and a search for lower electronic states. A charge counts only if it stays at the defect. Its periodic images are removed by this study's own solution of Komsa and Pasquarello's model, with a Gaussian charge and a fitted dipole between layers of calculated permittivity, lined up at the far atoms. As a check, HSE06 relaxed each state again in a cell of twice the area, without that search. A layer's band edges are calculated apart, in the same functional on a k-mesh, and lined up by the potential at its inner atoms. They are the bulk material's, and lack a thin layer's confinement, though a monolayer's are those of the lone sheet. A crystal's have r²SCAN's shift from spin–orbit coupling, which nothing else has, and a glass's lie in the tails of its bands. No energy has vibrations or temperature.", "known_errors": "Against 10 measured levels of dangling bonds at Si and SiC under SiO₂, HSE06 was 0.58 eV off on average (28% of the gap). That failed our check, as it did no better between like cases than predicting no change. On Si its +1/0 levels were on average 0.31 eV too low (28%), and its 0/−1 levels 0.13 eV too high (12%). On SiC those of a C adatom over a second-layer C, which may not be the measured centre, were 2.01 eV too high (62%). On the hollow site, which was tried afterwards, its +1/0 level was 0.43 eV too low (13%), and its 0/−1 level 0.92 eV too high (28%). Against 46 measured levels of main-group defects in bulk crystals, placed in the middle of such stacks' channels, HSE06 gave a value for 43, and was 0.13 eV off on average (7% of the gap). That missed our marks, but beat predicting no change between like cases. Against 24 measured levels of transition metals placed likewise, HSE06 was 0.18 eV off on average (13% of the gap). That passed our check. Against 9 measured levels in insulators, which are less surely assigned, HSE06 gave a value for 7, and was 0.54 eV off on average (8% of the insulator's calculated gap), mostly too low. That missed our marks, but beat predicting no change between like cases. Against 36 measured valence offsets at insulators, HSE06 was 0.73 eV off on average (36% of their size), mostly too low. That missed our marks, but beat predicting no change between like cases. HSE06's isotropic hyperfine couplings were a median of 22% from 9 measured ones. That missed our marks, but beat predicting no change between like cases. This stack's HSE06 barrier for holes from Al₀.₂₅Ga₀.₇₅N into amorphous SiO₂, at its (0001) face, is 2.27 eV (70%) under one laboratory's measurement. A 4×4 k-mesh moved r²SCAN's formation energies of seven defects by up to 0.03 eV (about 1%) in a stack on Si that is 12 Å wide, and a Si vacancy's by 0.18 eV (about 5%) in one of 11 Å. The search for forms had one round unless the method says two, and it can miss a lower one, above all in a glass. After one round, a harder search put some charge over 0.1 eV lower in r²SCAN in 18 of 70 random defects, by 0.55 eV on average (19% of those formation energies) and up to 1.3. After two, a third round did so in 8 of 50 others, by 0.47 eV on average (23% of those formation energies) and up to 1.0. A state with fewer than two unpaired electrons had our DFT code's light search for lower electronic states, and its standard one lowered none of 180 such states. In 139 defects, VASP's r²SCAN levels on the same structures differed by 0.02 eV on average (0.8% of the first layer's HSE06 gap).", "notes": ["In HSE06 these atoms have left their sites in the clean stack, by up to 1.5 Å: in charge +2, Si193. The energies and levels of such a charge include that rearrangement.", "A cell of twice the area moves HSE06's energy of charge +2 by -0.18 eV and +1 by -0.58 eV, so the values aren't converged to better than that.", "In a cell of twice the area, charge +1 relaxed to other bonds, which is part of its change there.", "The defect may have further levels in its own layer's wider gap, since a charge whose orbital lies in the bands of Al₀.₂₅Ga₀.₇₅N can't be kept on it here.", "At a level outside the gap of Al₀.₂₅Ga₀.₇₅N, one of the two charges would in time give its carrier to those bands. It stays at the defect here, since this thin cell's gap is wider or its own atoms hold it."], "conventions": "Edges, levels and orbitals count from each functional's own valence edge of Al₀.₂₅Ga₀.₇₅N, where that layer comes nearest to the defect. A formation energy has the Fermi level there, and exchanges atoms with O₂ molecules. Atoms keep their numbers in the clean stack. The near atoms' places count from the defect's centre, with z across the layers. Each is at its periodic image nearest that, so a bond may cross the cell's edge. An IAO charge is an atom's charge in our DFT code's intrinsic atomic orbitals. A distortion includes any shift of whole layers against each other, which so small a cell can exaggerate.", "the_site_in_the_clean_stack_in_HSE06": {"atoms": [{"atom": "O249", "bonds_angstrom": ["Si 1.630", "Si 1.638"], "bond_angles_degrees": [132.2], "iao_charge": -0.89}], "distances_between_its_neighbours_angstrom": [2.99]}, "band_edges_eV": {"HSE06": {"Al₀.₂₅Ga₀.₇₅N": {"valence": 0.0, "conduction": 3.72}, "amorphous SiO₂": {"valence": -0.85, "conduction": 6.62}}, "HISS": {"Al₀.₂₅Ga₀.₇₅N": {"valence": 0.0, "conduction": 4.6}, "amorphous SiO₂": {"valence": -1.07, "conduction": 7.47}}, "TASK": {"Al₀.₂₅Ga₀.₇₅N": {"valence": 0.0, "conduction": 3.68}, "amorphous SiO₂": {"valence": -0.69, "conduction": 7.81}}, "r²SCAN": {"Al₀.₂₅Ga₀.₇₅N": {"valence": 0.0, "conduction": 2.9}, "amorphous SiO₂": {"valence": -0.57, "conduction": 5.79}}, "G₀W₀ from HSE06, in the bulk crystal, on HSE06's scale, with no like correction to the defect's levels": {"known_error": "G₀W₀'s edges aren't shown to be better than the hybrids'. It has no vertex terms or vibrations, its gap of Si is 1.41 eV, or 26% over the 1.12 measured at room temperature, and a start from r²SCAN made seven crystals' gaps 6 to 15% narrower.", "Al₀.₂₅Ga₀.₇₅N": {"valence": -0.83, "conduction": 3.65}}}, "lowest held charges as the Fermi level rises through the gap of Al₀.₂₅Ga₀.₇₅N": {"HSE06": ["+2", "0"], "HISS": ["+2", "0"], "TASK": ["+2", "0"], "r²SCAN": ["+2", "0"]}, "charge_transition_levels": [{"charges": "+2/+1", "eV": {"HSE06": 4.35, "HISS": 4.75, "TASK": 3.9, "r²SCAN": 3.72}, "against Al₀.₂₅Ga₀.₇₅N": {"over the conduction edge": ["HSE06", "HISS", "TASK", "r²SCAN"]}, "in_HSE06": {"both_charges_can_be_the_lowest": false, "mass_weighted_distortion_angstrom_root_u": 13.3, "note": "The two charges differ in their bonds, so the distortion and any relaxation energy include that rebonding, which may have a barrier.", "from the edges of Al₀.₂₅Ga₀.₇₅N, eV": {"over_valence": 4.35, "under_conduction": -0.63}, "from the edges of amorphous SiO₂, eV": {"over_valence": 5.2, "under_conduction": 2.27}, "at the fixed atoms of charge +1": {"vertical_level_eV": 0.55, "relaxation_energy_eV": 3.8}, "eV in a cell of twice the area": 3.95}}, {"charges": "+2/0", "eV": {"HSE06": 3.47, "HISS": 3.92, "TASK": 3.02, "r²SCAN": 2.86}, "against Al₀.₂₅Ga₀.₇₅N": {"in the gap": ["HSE06", "HISS", "TASK", "r²SCAN"]}, "in_HSE06": {"both_charges_can_be_the_lowest": true, "mass_weighted_distortion_angstrom_root_u": 15.3, "note": "The two charges differ in their bonds, so the distortion and any relaxation energy include that rebonding, which may have a barrier.", "from the edges of Al₀.₂₅Ga₀.₇₅N, eV": {"over_valence": 3.47, "under_conduction": 0.25}, "from the edges of amorphous SiO₂, eV": {"over_valence": 4.32, "under_conduction": 3.16}, "eV in a cell of twice the area": 3.55}}, {"charges": "+1/0", "eV": {"HSE06": 2.58, "HISS": 3.09, "TASK": 2.13, "r²SCAN": 2.01}, "against Al₀.₂₅Ga₀.₇₅N": {"in the gap": ["HSE06", "HISS", "TASK", "r²SCAN"]}, "in_HSE06": {"both_charges_can_be_the_lowest": false, "mass_weighted_distortion_angstrom_root_u": 8.0, "note": "The two charges differ in their bonds, so the distortion and any relaxation energy include that rebonding, which may have a barrier.", "from the edges of Al₀.₂₅Ga₀.₇₅N, eV": {"over_valence": 2.58, "under_conduction": 1.14}, "from the edges of amorphous SiO₂, eV": {"over_valence": 3.43, "under_conduction": 4.04}, "at the fixed atoms of charge 0": {"vertical_level_eV": 0.53, "relaxation_energy_eV": 2.05}, "eV in a cell of twice the area": 3.16}}], "U = E(q+1) + E(q−1) − 2E(q), in eV, by q": {"+1": {"HSE06": -1.77, "HISS": -1.66, "TASK": -1.77, "r²SCAN": -1.7}}, "charge_states": [{"charge": "+2", "formation_energy_eV": {"HSE06": -1.22, "HISS": -1.75, "r²SCAN": 0.15}, "in_HSE06": {"net_spin_moment_mu_B": 0, "atoms": [{"atom": "Si183", "bonds_angstrom": {"O236": 1.604, "O210": 1.608, "O212": 1.63, "O224": 1.634}, "bond_angles_degrees": [104.8, 104.9, 109.0, 109.8, 112.8, 115.0], "iao_charge": 1.83, "iao_charge_in_the_clean_stack": 1.84}, {"atom": "Si179", "bonds_angstrom": {"O164": 1.582, "O216": 1.64, "N6": 1.745, "O246": 1.789}, "bond_angles_degrees": [98.4, 102.7, 104.2, 111.3, 116.1, 124.1], "iao_charge": 1.72, "iao_charge_in_the_clean_stack": 1.71}, {"atom": "Si193", "bonds_angstrom": {"O212": 1.583, "O252": 1.592, "O222": 1.595, "O167": 1.744}, "bond_angles_degrees": [103.8, 105.6, 106.8, 110.4, 112.2, 116.9], "iao_charge": 1.83, "iao_charge_in_the_clean_stack": 1.83}, {"atom": "O224", "bonds_angstrom": {"Si183": 1.634, "Si203": 1.645}, "bond_angles_degrees": [132.0], "iao_charge": -0.93, "iao_charge_in_the_clean_stack": -0.92}], "distances_across_the_defect_angstrom": {"Si183–Si179": 4.63}, "new_bonds_angstrom": {"O167–Si193": 1.74, "Si179–O246": 1.79, "Si183–O224": 1.63}, "broken_bonds_angstrom": {"Si193–O224": 3.34}, "largest_move_of_a_host_atom_angstrom": {"within 5 Å": 1.53, "beyond": 0.47}, "included_correction_for_periodic_images_eV": 0.53, "near_atoms_angstrom": {"O216": [-0.49, 0.95, 1.22], "Si179": [-0.56, -0.63, 1.67], "O246": [0.75, -1.81, 1.38], "O160": [2.29, -0.03, 0.85], "O164": [-1.85, -1.34, 1.08], "O212": [-1.61, 1.46, -1.32], "O210": [-1.3, -0.78, -2.54], "Si183": [-1.05, 0.8, -2.71], "O236": [0.49, 1.24, -2.78], "Si205": [-1.06, 2.43, 1.63], "O158": [1.72, 2.66, -0.08], "Ga157": [2.34, 1.71, 1.3], "Si206": [2.49, -1.38, 1.61], "N6": [-0.46, -0.54, 3.41], "O167": [-2.48, 2.78, 0.76], "Si193": [-2.51, 2.72, -0.98], "O213": [-0.09, 3.66, 1.33], "Si209": [0.5, -3.53, 1.66], "O224": [-1.93, 1.35, -3.97], "O252": [-1.85, 4.08, -1.47], "O222": [-4.02, 2.45, -1.41], "Si203": [-2.7, 0.57, -5.19]}}, "change of HSE06's formation energy in a cell of twice the area, eV": -0.18, "higher_forms_without_the_electronic_search": {"r²SCAN": [{"eV_higher": 1.38, "net_spin_moment_mu_B": 0, "new_bonds_angstrom": {"Si179–O246": 1.8, "Si183–O224": 1.82}}, {"eV_higher": 1.8, "net_spin_moment_mu_B": 0, "new_bonds_angstrom": {"Si179–O246": 1.81, "Si183–O218": 1.85}}]}}, {"charge": "+1", "formation_energy_eV": {"HSE06": 3.13, "HISS": 3.01, "r²SCAN": 3.87}, "in_HSE06": {"net_spin_moment_mu_B": 1, "atoms": [{"atom": "Si183", "bonds_angstrom": {"O236": 1.617, "O210": 1.621, "O212": 1.626}, "bond_angles_degrees": [106.0, 106.6, 115.5], "iao_charge": 1.41, "iao_charge_in_the_clean_stack": 1.84}, {"atom": "Si179", "bonds_angstrom": {"O164": 1.585, "O216": 1.628, "N6": 1.756, "O246": 1.802}, "bond_angles_degrees": [96.8, 101.9, 103.5, 111.8, 115.9, 126.7], "iao_charge": 1.69, "iao_charge_in_the_clean_stack": 1.71}], "distances_across_the_defect_angstrom": {"Si183–Si179": 3.57}, "new_bonds_angstrom": {"Si179–O246": 1.8}, "largest_move_of_a_host_atom_angstrom": {"within 5 Å": 1.04, "beyond": 0.25}, "hirshfeld_spins": {"Si183": 0.64}, "hyperfine_couplings_MHz": [{"atom": "Si183", "isotope": "Si-29", "isotropic": -1164.4, "principal_values": [-1279.5, -1107.1, -1106.5]}, {"atom": "O210", "isotope": "O-17", "isotropic": -110.1, "principal_values": [-128.9, -101.4, -100.1]}, {"atom": "O236", "isotope": "O-17", "isotropic": -84.5, "principal_values": [-101.9, -76.2, -75.3]}, {"atom": "O212", "isotope": "O-17", "isotropic": -73.6, "principal_values": [-85.1, -68.2, -67.4]}], "localised_orbitals": [{"eV": 1.64, "spin": "up", "filling": 1.0, "share_on_the_near_atoms": 0.93, "largest_shares": {"Si183": 0.58, "O210": 0.09}}, {"eV": 4.93, "spin": "down", "filling": 0.0, "share_on_the_near_atoms": 0.53, "largest_shares": {"Si183": 0.26, "O210": 0.04, "O216": 0.04, "Si179": 0.04}}], "included_correction_for_periodic_images_eV": 0.11, "near_atoms_angstrom": {"O216": [-0.62, 0.98, 1.29], "Si183": [-0.31, 0.49, -1.71], "Si179": [-0.62, -0.6, 1.68], "O246": [0.71, -1.78, 1.4], "O160": [2.27, -0.01, 0.87], "O164": [-1.9, -1.34, 1.1], "O212": [-1.47, 1.6, -1.46], "O210": [-1.05, -0.83, -2.31], "O236": [0.78, 1.18, -2.68], "O158": [1.69, 2.64, -0.12], "Ga157": [2.29, 1.73, 1.31], "Si206": [2.46, -1.37, 1.61], "Si205": [-1.16, 2.5, 1.72], "N6": [-0.48, -0.54, 3.42], "O213": [0.01, 3.58, 1.5], "Si209": [0.47, -3.5, 1.66], "O167": [-2.49, 3.04, 1.07]}}, "change of HSE06's formation energy in a cell of twice the area, eV": -0.58, "higher_forms_without_the_electronic_search": {"r²SCAN": [{"eV_higher": 0.79, "net_spin_moment_mu_B": 1, "new_bonds_angstrom": {"Si179–O246": 1.8}}, {"eV_higher": 1.24, "net_spin_moment_mu_B": 1, "new_bonds_angstrom": {"Si179–Si183": 2.38, "Si179–O246": 1.93}, "broken_bonds_angstrom": {"N6–Si179": 3.17}}]}}, {"charge": "0", "formation_energy_eV": {"HSE06": 5.71, "HISS": 6.1, "r²SCAN": 5.88}, "in_HSE06": {"net_spin_moment_mu_B": 0, "atoms": [{"atom": "Si183", "bonds_angstrom": {"O210": 1.616, "O212": 1.624, "O236": 1.629, "Si179": 2.385}, "bond_angles_degrees": [95.8, 101.6, 104.7, 107.5, 112.6, 131.9], "iao_charge": 1.44, "iao_charge_in_the_clean_stack": 1.84}, {"atom": "Si179", "bonds_angstrom": {"O164": 1.603, "O216": 1.65, "O246": 1.948, "Si183": 2.385}, "bond_angles_degrees": [96.4, 98.4, 109.0, 112.0, 119.7, 121.4], "iao_charge": 1.34, "iao_charge_in_the_clean_stack": 1.71}, {"atom": "N6", "bonds_angstrom": {"Al22": 1.797, "Ga21": 1.848, "Ga24": 1.853}, "bond_angles_degrees": [113.8, 114.2, 115.3], "iao_charge": -1.0, "iao_charge_in_the_clean_stack": -0.93}], "distances_across_the_defect_angstrom": {"Si183–Si179": 2.39}, "new_bonds_angstrom": {"Si179–Si183": 2.39, "Si179–O246": 1.95}, "broken_bonds_angstrom": {"N6–Si179": 3.01}, "largest_move_of_a_host_atom_angstrom": {"within 5 Å": 1.01, "beyond": 0.23}, "localised_orbitals": [{"eV": -0.24, "spin": "both", "filling": 1.0, "share_on_the_near_atoms": 0.52, "largest_shares": {"Si179": 0.13, "Si183": 0.12, "O164": 0.06, "O210": 0.06}}, {"eV": 0.74, "spin": "both", "filling": 1.0, "share_on_the_near_atoms": 0.68, "largest_shares": {"N6": 0.57}}], "included_correction_for_periodic_images_eV": 0.0, "near_atoms_angstrom": {"Si179": [-0.51, -0.46, 0.63], "Si183": [-0.41, 0.29, -1.64], "O216": [-0.63, 1.04, 1.31], "O246": [0.78, -1.77, 1.27], "O164": [-1.84, -1.33, 0.83], "O160": [2.28, 0.05, 0.84], "O212": [-1.57, 1.42, -1.48], "O236": [0.77, 1.02, -2.49], "O210": [-1.06, -0.97, -2.42], "O158": [1.69, 2.65, -0.09], "Si206": [2.45, -1.32, 1.59], "Ga157": [2.31, 1.78, 1.36], "Si205": [-1.14, 2.53, 1.74], "N6": [-0.42, -0.48, 3.63], "Si209": [0.51, -3.45, 1.64], "O213": [0.03, 3.63, 1.52], "O167": [-2.46, 3.09, 1.07], "Ga24": [1.31, 0.04, 4.04], "Al22": [-1.67, 0.73, 4.1], "Ga21": [-0.84, -2.22, 4.08]}}, "change of HSE06's formation energy in a cell of twice the area, eV": -0.01, "higher_forms_without_the_electronic_search": {"HSE06": [{"eV_higher": 0.09, "net_spin_moment_mu_B": 0, "new_bonds_angstrom": {"Si179–Si183": 2.59}}], "r²SCAN": [{"eV_higher": 0.05, "net_spin_moment_mu_B": 0, "new_bonds_angstrom": {"Si179–Si183": 2.59}}]}}], "to_add_to_HSE06's_formation_energies_eV": {"with O from amorphous SiO₂ that is in equilibrium with the element Si": -4.29}, "agreement_of_the_functionals": {"formation_energies_of_one_sign": "2 of 3"}, "run_times": ["r²SCAN relaxation in our DFT code, 21 runs (265 to 266 atoms): 43 to 2,231 s each on 16 vCPUs (AMD EPYC, Intel Xeon).", "search of the defect's forms with the learned potential PET-MAD, 2 runs (265 atoms): 322 to 343 s each on 16 vCPUs (AMD EPYC).", "r²SCAN single point with a search for lower states in our DFT code, 4 runs (265 to 266 atoms): 146 to 453 s each on 16 vCPUs (AMD EPYC, Intel Xeon).", "r²SCAN rough single points on the proposed forms in our DFT code, 5 runs (265 atoms): 113 to 319 s each on 16 vCPUs (AMD EPYC, Intel Xeon).", "relaxations with a learned potential, and not DFT, 6 runs (265 atoms): 8 to 17 s each on one shared H100.", "HSE06 relaxation in our DFT code, 4 runs (266 to 531 atoms): 25 to 111 s each on one H100.", "HSE06 single point with a search for lower states in our DFT code (266 atoms): 35 s on one H200.", "HSE06 relaxation in our DFT code, 3 runs (265 atoms): 427 to 2,290 s each on 16 vCPUs (AMD EPYC, Intel Xeon).", "HSE06 relaxation in our DFT code (265 atoms): 393 s on 32 vCPUs (AMD EPYC).", "HSE06 single point with a search for lower states in our DFT code, 5 runs (265 atoms): 800 to 1,904 s each on 32 vCPUs (AMD EPYC, AMD EPYC 9755, Intel Xeon).", "HISS single point with a search for lower states in our DFT code, 3 runs (265 atoms): 618 to 1,953 s each on 32 vCPUs (AMD EPYC, Intel Xeon).", "HISS single point with a search for lower states in our DFT code (266 atoms): 73 s on one H100.", "TASK single point with a search for lower states in our DFT code, 4 runs (265 to 266 atoms): 122 to 419 s each on 16 vCPUs (AMD EPYC, Intel Xeon).", "HSE06 relaxation in our DFT code (532 atoms): 41 s on one H200."]}